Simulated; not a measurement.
{"formula": "AgCo2Te4", "space_group": "Fd-3m", "property": "orbital make-up of the electronic states", "method": {"name": "r²SCAN, with Löwdin's projections of the states", "program": "our DFT code", "known_error": "In our tests on 61 crystals, our DFT code and VASP agreed within 0.05 eV on a centre and 1 point on a share nine times in ten, but another choice of orbitals often changes a share by 10 to 60% of itself, and typically moves a centre by 0.1 eV, or by 0.3 for an early metal's d and 0.7 for a metal's p."}, "notes": ["Our DFT code projects the states on free atoms' orbitals, made orthogonal by Löwdin's method, and our own script averages over energy, so counts and shares are approximate.", "A shell's centre is the mean energy of the middle 80% of its filled states, over all its element's atoms, and its marks are the means around their 10% and 90% points. Its count includes its share of the bonds, so a formally empty shell has one too.", "Energies are from the Fermi level, and states are counted down to −12 eV, or −17 for Te 5s and Te 5p. A shell may have gaps between its marks, so its centre is a mean and needn't be a level. Weight in a distant band can pull a mark far out, and the centre too.", "Densities of states are of both spins, and are converged to about 5%, except beside narrow peaks and in dips. Those at the Fermi level are averaged over about 0.1 eV, so beside a steep edge they take in its tail.", "The rest of the states lies in shells that aren't named, such as most elements' outer s, or in no orbital, as between the atoms. Most metals' empty p shells aren't projected on, so their neighbours' counts and shares take in part of that weight.", "These states are calculated without spin–orbit coupling, which would split Te 5p.", "The remaining notes are on the crystal's structure and ground state.", "r²SCAN puts the magnetic metals Cr, Fe and Co too low in energy beside many of their compounds, so this crystal's energy above the hull may be too high."], "structure": {"origin_choice": 2, "cell": {"a": 10.962}, "sites": [["Ag", "8a", 0.125, 0.125, 0.125], ["Co", "16d", 0.5, 0.5, 0.5], ["Te", "32e", 0.267, 0.267, 0.267]], "relaxed_in": "r²SCAN", "starting_structure": "a calculated one, made by putting other elements into a structure from the Materials Project or the Crystallography Open Database and relaxing it with the learned potential PET-OMat"}, "values": {"filled_shells": {"Ag 4d": {"electrons_per_atom": 9.8, "centre_eV": -4.84, "lower_mark_eV": -5.8, "upper_mark_eV": -3.3}, "Co 3d": {"electrons_per_atom": 8.0, "centre_eV": -1.62, "lower_mark_eV": -3.4, "upper_mark_eV": -0.8}, "Te 5s": {"electrons_per_atom": 1.8, "centre_eV": -11.67, "lower_mark_eV": -13.2, "upper_mark_eV": -8.2}, "Te 5p": {"electrons_per_atom": 4.3, "centre_eV": -3.42, "lower_mark_eV": -5.9, "upper_mark_eV": -0.9}}, "states_at_the_fermi_level_per_eV_per_atom": 0.35, "mean_states_per_eV_per_atom_in_ranges_from_the_fermi_level": {"−1.5 to 0 eV": 1.23, "−0.3 to 0 eV": 0.48, "0 to 0.3 eV": 0.26, "0 to 1.5 eV": 0.44}, "shares_at_the_fermi_level_percent": {"Te 5p": 62, "Co 3d": 27, "Ag 4d": 4, "Te 5s": 1, "the rest": 6}, "states_at_the_fermi_level_per_eV_per_atom_of_its_element": {"Ag 4d": 0.087, "Co 3d": 0.33, "Te 5s": 0.005, "Te 5p": 0.38}}, "ground_state": {"method": "r²SCAN", "program": "our DFT code", "energy_above_hull_meV_per_atom": 10, "magnetic_order": "none"}, "notes_on_the_results": {"notes": ["Within 1.5 eV of the Fermi level the density of states, per eV and atom and averaged over about 0.1 eV, is highest (3.19) at −1.20 eV. It stays above half of that from −1.38 to −0.88 eV. Within 1.5 eV of the Fermi level it is lowest (0.15) at +0.50 eV."]}, "run_times": {"this_property": ["Our DFT code, r²SCAN single point with density of states (14 atoms, 6×6×6 k-mesh, 11×11×11 k-mesh for the density of states): 20 s on 16 vCPUs (AMD EPYC)."]}}